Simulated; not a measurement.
{"formula": "ZrNiSn", "space_group": "F-43m", "property": "spin–orbit splittings at the band edges", "method": {"name": "r²SCAN with spin–orbit coupling", "program": "dft", "known_error": "In our tests on 11 semiconductors with no atom heavier than tellurium, r²SCAN's split-off energies were typically 5% under the measured ones (in Carrier and Wei, arXiv:cond-mat/0403409), while its gaps are usually too narrow, and its spin splittings have had only one test against measurement (Sakano et al., arXiv:1205.3005)."}, "notes": ["The bands, and so the gap, were made self-consistent with spin–orbit coupling, with no atom moved.", "The remaining notes are on the crystal's structure and ground state.", "In an intermetallic compound, boride, carbide or silicide of a transition metal, the gap in r²SCAN can be too wide as well as too narrow."], "caution": "The crystal's structure or ground state is in some doubt; see the notes after the results.", "structure": {"cell": {"a": 6.114}, "sites": [["Zr", "4a", 0, 0, 0], ["Ni", "4c", 0.25, 0.25, 0.25], ["Sn", "4b", 0.5, 0.5, 0.5]], "relaxed_in": "r²SCAN", "starting_structure": "a calculated one from the Materials Project"}, "values": {"r²SCAN_gap_without_the_coupling_eV": 0.61, "r²SCAN_gap_with_the_coupling_eV": 0.61, "valence_top_at": "Γ", "conduction_bottom_at": "X", "valence_split_off_energy_eV": 0.021, "valence_spin_splitting_meV": 0, "conduction_spin_splitting_meV": 0, "conduction_spin_splitting_coefficient_α_eV_Å": 0.16}, "measured": ["Measured: band gap 0.46 eV (activation of high-temperature resistivity).", "Measured: band gap 0.66 eV (half-Heusler, single crystal, ARPES)."], "ground_state": {"method": "r²SCAN", "program": "dft", "energy_above_hull_meV_per_atom": 0, "magnetic_order": "none"}, "notes_on_the_results": {"notes": ["Without the coupling, the valence edge at Γ is a threefold level. With it, the edge there is fourfold, counting spins, and a twofold level lies 21 meV lower, which is the split-off energy.", "Without the coupling, the conduction edge isn't a threefold level that lies clear of the other bands, so it gets no split-off energy.", "Spins at the valence edge: the band's two branches lie within 1 meV of each other. At Γ the level is fourfold, or nearly, so no one linear coefficient describes it.", "Spins at the conduction edge: the band's two branches lie within 1 meV of each other. Near X they part by 2αk, with a linear coefficient α of 0.16 eV Å across [1 0 0] and next to nothing along it. The spins turn the opposite way to k as k goes round the point, in Dresselhaus's pattern. Their component along any one axis makes up at most 50% of their squared length, with each direction of k weighted by its splitting squared. By the same measure, Rashba's pattern makes up 0%. The points that are equivalent to it, or nearly, have other axes, and over them all the share is 33%.", "The remaining notes are on the crystal's structure and ground state.", "Learned potentials relaxed some other structures of this formula and put them higher, and DFT didn't calculate them, so one may still be lower."]}, "run_times": {"this_property": ["r²SCAN+SOC single point with band energies (3 atoms, 7×7×7 k-mesh, with a search for the band edges over many further k-points): 13 s on 4 vCPUs (AMD EPYC)."]}}